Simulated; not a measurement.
{"fragment": "CH2CHCCH", "formula": "C4H4", "face": "NiSi(010)", "about": "Part of a network of reactions for the thermal atomic layer deposition of NiSi on itself. The slab was cut from the crystal at rev-vdW-DF2's lattice (a = 5.156, b = 3.364, c = 5.600 Å), and is 6.7 Å thick, with its lowest 40% of atoms held and Ni and Si outermost. In rev-vdW-DF2 its surface energy is 16% above that of the lowest face that was tried, (111), at chemical potentials midway between those of the film's equilibria with its two neighbouring solids. In rev-vdW-DF2's tests of this slab with Cl, CO and an adatom, a finer k-mesh than the energies' moved an energy of adsorption by up to 0.01 eV (0.9%), a wider cell (where the site was the same) by 0.05 eV (3.9%), and more held layers by 0.03 eV (2.3%), where the percentages are of those energies' mean size. Large adsorbates in the wide cell also shift the top atoms sideways, by up to 0.5 Å, which those tests don't cover. ", "method": "Plane-wave PAW DFT. rev-vdW-DF2 made the structures and vibrations, from starts that learned potentials proposed, and r²SCAN+rVV10, optB88-vdW and RPBE are single points on those structures. optB88-vdW is close kin to rev-vdW-DF2, so their agreement shows little, and RPBE has no dispersion, so it binds large fragments too weakly. A star marks what is adsorbed. Each fragment is alone in its cell on a clean face, where a film that grows is crowded and rough. Energies are electronic, with no zero-point energy unless they say so. The slab is Ni40Si40, with its lowest 32 atoms held, in a cell of 1.16 nm² by 22.5 Å, with a dipole correction. Its k-mesh is 2×2 shifted for structures and 3×3 shifted for energies, which are extrapolated from a Gaussian smearing of 0.2 eV. Each energy had a search for lower electronic states. rev-vdW-DF2's also tested for a magnet, and the other methods have spin only where it found one. Free molecules and solids were relaxed in rev-vdW-DF2 too, in cells and meshes of their own, and each method has one cutoff for them and the slab. Atoms count as bonded within 1.22 times the sum of their covalent radii plus 0.1 Å, and hollows of different stacking aren't told apart. Wavenumbers are with the slab held still, so by the reduced mass the stretch of a bond to one of its atoms is too low, by up to about half where that atom is much the lighter.", "search": "The learned potential PET-MAD relaxed 112 starts, which were made by docking it at random sites. It then tried 64 changes to the lowest. Another learned potential relaxed 144 more starts. DFT relaxed 3 of the proposed structures.", "known_errors": ["Against 9 binding energies of H, O and small molecules on Ru, Rh and Ir, derived from measurements, the mean absolute error was 0.33 eV (29% of the mean size) in rev-vdW-DF2, 0.49 (43%) in r²SCAN+rVV10, 0.33 (29%) in optB88-vdW and 0.29 (25%) in RPBE. In rev-vdW-DF2, all of them were too strong. RPBE's error is mostly that of NH₃ and two alkanes, which it binds too weakly or not at all. In rev-vdW-DF2, 7 differences between them of over 0.2 eV (0.61 on average) were 25% off, and 100% had the right sign. So rev-vdW-DF2 missed our pass mark (0.2 eV and 25%, with differences under 50% off and 85% right in sign). Trends between faces are barely tested. No measured case had a halogen, a precursor or a large ligand, or was on Mo or a compound.", "A random 75 early fragments were searched again, about three times as hard and from another seed. In rev-vdW-DF2 that found a state over 0.1 eV lower (3% of a mean formation energy) in 6 of them, by at most 0.8 eV. The larger ones among them had had about 50 to 65 starts on PET-MAD, where later ones have 112."], "first_starts_that_became_something_else_on_PET-MAD": {"cyclo[CCH(CH2)CH]*": 1, "cyclo[CCHCH2CH]*": 1, "CH2CHCC* + H*": 1}, "adsorption_energy_eV": {"reaction": "CH2CHCCH(g) → CH2CHCCH*", "rev-vdW-DF2": -3.46, "r²SCAN+rVV10": -3.92, "optB88-vdW": -3.32, "RPBE": -2.28, "range": "1.64 eV, 51% of their mean size (0.60 eV without RPBE)", "signs": "agree"}, "formation_energy_eV": {"reaction": "4 CH4(g) → CH2CHCCH* + 6 H2(g)", "rev-vdW-DF2": 3.44, "r²SCAN+rVV10": 3.71, "optB88-vdW": 3.47, "RPBE": 4.84, "range": "1.40 eV, 36% of their mean size (0.27 eV without RPBE)", "signs": "agree"}, "desorption": {"about": "Whole, by detailed balance with an ideal gas, assuming that every collision sticks with no barrier, on 15 sites a nm². It may react sooner. The adsorbate's atoms vibrate harmonically on a rigid slab, with imaginary modes and those under 50 cm⁻¹ raised to that, which understates the entropy of what is loosely bound.", "°C": [200, 300, 400], "rev-vdW-DF2_zero_point_change_on_adsorbing_eV": 0.07, "free_energy_of_adsorption_at_10_Pa_eV": {"rev-vdW-DF2": [-1.94, -1.63, -1.32], "r²SCAN+rVV10": [-2.4, -2.09, -1.78], "optB88-vdW": [-1.81, -1.49, -1.18], "RPBE": [-0.76, -0.44, -0.13]}, "log10_rate_constant_per_s": {"rev-vdW-DF2": [-16.7, -10.3, -5.9], "r²SCAN+rVV10": [-21.6, -14.4, -9.3], "optB88-vdW": [-15.2, -9.1, -4.9], "RPBE": [-4.0, 0.1, 3.0], "range": [17.6, 14.5, 12.3], "range_without_RPBE": [6.4, 5.3, 4.4]}}, "in_rev-vdW-DF2": {"bonded": "C to 1 Ni and 1 Si (×2); C to 1 Ni; C to 1 Si", "bonds_to_the_slab_Å": {"C1–Si(s)": [1.86], "C1–Ni(s)": [2.12], "C3–Si(s)": [1.96], "C3–Ni(s)": [2.17], "C4–Ni(s)": [2.23], "C6–Si(s)": [1.91]}, "own_bonds_Å": {"C1–H2": 1.1, "C1–C3": 1.47, "C3–C4": 1.4, "C4–H5": 1.1, "C4–C6": 1.5, "C6–H7": 1.1, "C6–H8": 1.1}, "bader_charge_e": -2.06, "bader_charges_e": {"C1": -0.83, "H2": 0.06, "C3": -0.67, "C4": -0.11, "H5": 0.05, "C6": -0.62, "H7": 0.03, "H8": 0.03}, "work_function_eV": {"clean": 5.01, "with_it": 4.5}, "d_band_centre_of_the_bonded_atoms_when_clean_eV": -1.77, "largest_move_of_a_slab_atom_Å": 0.21, "wavenumbers_cm-1": "168 247 271 333 396 466 488 562 647 690 711 774 935 1039 1047 1092 1122 1227 1382 1404 2930 2981 3017 3029", "poses_and_their_eV_above_it_on_the_structures_mesh": [["C to 1 Ni and 1 Si (×2); C to 1 Ni; C to 1 Si", 0.0], ["C to 1 Ni and 1 Si (×2); C to 1 Si", 0.17], ["C to 1 Ni and 1 Si; C to 1 Si (×2)", 0.17]], "structure_Å": "C1 0.00 0.00 1.27; H2 0.48 0.26 2.22; C3 -0.67 -1.30 1.21; C4 -0.24 -2.43 1.93; H5 0.55 -2.33 2.67; C6 -0.99 -3.72 1.81; H7 -2.08 -3.62 1.93; H8 -0.62 -4.50 2.49; Si(s) -0.52 1.29 0.03; Ni(s) 1.63 0.28 -0.06; Si(s) -2.24 -1.30 0.04; Ni(s) 0.96 -2.17 0.06; Si(s) -0.41 -4.06 0.02"}, "run_times": ["a search for a fragment's poses with the learned potential PET-MAD (88 atoms): 636 s on 16 vCPUs (AMD EPYC).", "relaxations with a learned potential, and not DFT (88 atoms): 23 s on one shared H100.", "rev-vdW-DF2 relaxation of a slab, 4 runs (80 to 88 atoms): 40 to 116 s each on 16 vCPUs (AMD EPYC, Intel Xeon).", "rev-vdW-DF2 single point on a slab, with a search for lower electronic states, 3 runs (80 to 88 atoms): 25 to 288 s each on 16 vCPUs (AMD EPYC, Intel Xeon).", "r²SCAN+rVV10 single point on a slab, with a search for lower electronic states, 2 runs (80 to 88 atoms): 243 to 444 s each on 16 vCPUs (Intel Xeon).", "optB88-vdW single point on a slab, with a search for lower electronic states, 2 runs (80 to 88 atoms): 48 to 100 s each on 16 vCPUs (Intel Xeon).", "RPBE single point on a slab, with a search for lower electronic states, 2 runs (80 to 88 atoms): 28 to 54 s each on 16 vCPUs (AMD EPYC, Intel Xeon).", "rev-vdW-DF2 force constants of an adsorbate by finite differences in the DFT code, 2 runs (88 atoms): 349 to 918 s each on 16 vCPUs (AMD EPYC, Intel Xeon)."]}